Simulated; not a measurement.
{"formula": "RbCl", "space_group": "Fm-3m", "property": "the optical frequencies, with the atoms that move in each", "method": {"name": "lattice dynamics at Γ, starting from the crystal as relaxed in vdW-DF2", "program": "VASP 6.6.1", "run_in": "vdW-DF2", "as_run": ["VASP calculated the vibrations at Γ from displacements in vdW-DF2, for the relaxed crystal."], "in_general": "The harmonic frequencies at the zone centre of the primitive cell are calculated in the ground state's own method and magnetic order, for a metal or an insulator. They leave out the longitudinal shift, anharmonicity and the rest of the zone, so they can't show that a crystal is stable. Against 15 or more crystals' measurements, r²SCAN's and HSE06's highest frequency was typically 2 or 3% off, more if soft. Our DFT code gives the force constants, or VASP the forces on displaced atoms, from which our own scripts take them. The scripts impose the crystal's symmetry and the acoustic sum rule, and find the modes."}, "notes": ["VASP calculated the vibrations at Γ from displacements in vdW-DF2, for the relaxed crystal."], "values": {"lowest_optical_vibration_at_Γ_in_cm⁻¹": 121, "highest_vibration_at_Γ_without_the_longitudinal_shift_in_cm⁻¹": 121}, "structure": {"cell": {"a": 6.675}, "sites": [["Rb", "4a", 0, 0, 0], ["Cl", "4b", 0.5, 0.5, 0.5]], "relaxed_in": "vdW-DF2", "starting_structure": "a measured one from the Crystallography Open Database"}, "notes_on_the_results": {"notes": ["Optical vibrations at Γ in cm⁻¹: 121 (×3). Its kinetic energy is 71% Cl and 29% Rb. In a polar crystal these are the transverse frequencies.", "Each element's frequency in cm⁻¹, if one of its atoms moved in every primitive cell, all in step, with the other atoms held, as a root mean square over sites and directions: Rb 66 and Cl 102. The root mean square of all the frequencies at Γ, with the three acoustic ones as zero, is 86 cm⁻¹."]}, "run_times": {"this_calculation": ["VASP, vdW-DF2 forces in one displaced cell for Γ phonons, 2 runs (2 atoms, 5×5×5 k-mesh): 36 to 40 s each on 16 vCPUs (Intel Xeon)."]}}